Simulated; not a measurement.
{"film": "amorphous In–Zn oxide (In:Zn = 1:2)", "defect": "one added H", "series": "Added H atoms in amorphous In–Zn oxide (In:Zn = 1:2), from site to site", "method": "Plane-wave PAW DFT in our DFT code, at the one k-point (¼, ¼, ¼) and at the film's own fixed lattice. r²SCAN found the structures, with the middle of a smooth cutoff at 330 eV in the searches and then at 540 eV. HSE06, DD-PBE0 and HISS are single points at those structures, at 510 eV. DD-PBE0 has 1/ε∞ = 0.249 of exact exchange, by the film's calculated ε∞, and HISS is a double range-separated hybrid. An even number of electrons was relaxed without spin, and then tested for a lower magnetic state in r²SCAN, but in the hybrids only at saddles with a narrow gap. \"HSE06, relaxed\" is no single point, but has each structure converged again in HSE06. At each charge DFT relaxed starting structures about the site, and for a full shell that stayed there a learned potential proposed more. The lowest form at the site was taken, which needn't be the lowest in the cell. Where hops were searched, it then settled, step by step, into any lower minimum that it reaches with its electrons kept, either over less than 0.2 eV or, if that minimum is no hop away, by a way no higher than its lowest hop. Values are for the settled form unless they say otherwise. H was searched throughout one sphere, of radius 3.5 Å about an O, so its forms lie at different places. At +1 it's a hydroxyl. At −1 it was searched as H⁻ on metal, and separately as a hydroxyl beside two electrons that metals trap within 4.2 Å of the H, and a level takes the lower of those in each method unless it says otherwise. That second search mostly began by drawing two metals together as the O between them made way. It had no learned potential, hops or settling, so how fast its form arises is unknown, and charge 0 wasn't started from it. A formation energy has the Fermi level at the conduction edge, counts O from ½O₂ and H from ½H₂ at rest, and has Kumagai and Oba's correction for a charge's images. A level (q/q′) is the Fermi level at which those charges tie. Levels are counted from the same method's conduction edge in the perfect cell, with its atoms at rest, so a negative one is in the gap and a positive one in the band. That edge is at Γ, from a 2×2×2 mesh. Electrons that spread over more than a quarter of the atoms are the band's, and give no value. Atoms' shares and charges, lengths and harmonic wavenumbers are r²SCAN's. A free energy adds the ideal gas and three modes for each atom that comes or goes, and no other change in the film's vibrations or edges. To see whether the glass itself had relaxed, each full shell's form was undone, with any missing O put back in the best of up to 25 holes. A form one hop away wasn't, and may include such a gain. It's the end of one of the lowest few hops, and others may end lower. In, Ga and Zn count as bonded to O within 2.65, 2.35 and 2.5 Å, and to H within 2.45, 2.2 and 2.25. A bond to O is broken or made if it passes that by 0.15 Å on both sides. Coordinates are in Å from the O, the vacant site, the H or the middle of two H.", "film's_making": "The film is modelled by 7 cubic, periodic and stoichiometric cells of 156 atoms, with no surface and no hydrogen of their own. A learned potential cooled each from a melt, at 10 K/ps from 1,900 to 700 K, at no pressure. 1 more of this film's cells was dropped for beginning to crystallise. r²SCAN relaxed the cells to zero pressure, though a cube keeps a shear stress of about 1 GPa, and aged them: it put a vacancy (neutral, and +2) or a proton at each O, or a hydride beside each metal atom, relaxed, undid that and relaxed again, and kept any form that was over 0.04 eV lower with no O–O or metal–metal bond. A wider search can still find lower ones. A sputtered or ALD film isn't made so, and its structure may differ.", "known_errors": "At 34 sites r²SCAN's search was repeated with twice the effort and another seed. Of their 60 forms, 49 kept their energy within 0.05 eV. Seven came out lower, by up to 0.4 eV (about 30% of r²SCAN's gap), and four higher, by up to 0.75. Forms in five compositions were relaxed again in cells eight times as large, in r²SCAN at the lower cutoff and with no new search. Some bare vacancies then gave their electrons to the band, and fell by 0.4 to 1.5 eV (30% of r²SCAN's gap or more), so the small cell can hold forms that a film wouldn't. They were all three neutral ones whose filled level lay within 0.3 eV of the conduction edge, three of 13 from there to 0.7, and seven of nine at +1 within 0.6, but none of 13 deeper forms. With electrons kept at the defect, 39 levels moved by 0.05 eV (root mean square; 4% of that gap), and 81 formation energies by 0.06, but 20 others, in which more than five atoms move over 0.5 Å, by 0.18 (15%). At the same structures, 16 r²SCAN levels differed in VASP by 0.04 eV, and 40 formation energies by 0.07 (root mean squares; 3 and 5% of the gap). From each method's conduction edge, 29 levels lay on average 0.57 eV higher in r²SCAN than in the RPA with G₀W₀'s edge, and 0.40 higher in HSE06 (19 and 14% of G₀W₀'s gap). DD-PBE0's and HISS's differed from the RPA's by 2 and 5% of it (root mean squares), though their gaps are 17% wider. Those tests were made before the hydroxyl was searched at −1. With about twice the starts its energy stayed within 0.05 eV at 17 of 24 sites, fell at six, by up to 0.3 eV (about 25% of r²SCAN's gap), and rose at one, by 0.4. A site then also starts from the whole cell's other minima, which lowered about one in eight, by a median of 0.3 eV and up to 1.2. Others may be missed by as much. In cells eight times as large, 20 forms with two electrons trapped beside one H were relaxed again too. Five of the nine whose filled level lay over r²SCAN's conduction edge or within 0.3 eV of it gave them to the band, but none of 11 deeper ones. With their electrons kept, their levels moved by 0.05 eV (root mean square; 3% of r²SCAN's gap). With the hydroxyl, 13 r²SCAN levels differed in VASP by 0.02 eV (2% of the gap), and 11 lay on average 0.57 eV over the RPA's, HSE06's 0.36 over, DD-PBE0's 0.04 under and HISS's 0.06 over (19, 12, 1 and 2% of G₀W₀'s gap). The correction for images puts its whole charge at the H, which by a model of two point charges lowers its level by about 0.02 eV.", "lab_check": "We found no measured thermodynamic level or formation energy of this defect in an amorphous film, so those and their trends with composition are unchecked. r²SCAN and HSE06 make H a shallow donor in crystalline ZnO, In₂O₃ and β-Ga₂O₃, as H or muonium is observed to be, while DD-PBE0 and HISS put its (+1/−1) level 0.3 eV under β-Ga₂O₃'s conduction edge. In dense amorphous InGaZnO₄ each method makes the lowest H⁺ stabler than the lowest H⁻ up to the conduction edge, in all eight cells, and in HSE06 no neutral atom was stable at any of 58 sites, as measured carriers and muons imply. A hydroxyl beside two trapped electrons, which was searched after that check, is stabler than the cell's lowest H⁺ at the edge in one of them in DD-PBE0 and HISS, and in none in r²SCAN or HSE06. With no bar set, H⁻'s filled level there (at the 50 or so sites where it stood out from the valence band) was on average 27% shallower in HSE06 than a measured state that grows with H but may be OH's, and 3 to 6% deeper in HISS and DD-PBE0. Five of hydrogen's harmonic wavenumbers in crystalline ZnO and In₂O₃ were 5.3% from measured ones in r²SCAN (root mean square, with the stretches' anharmonicity taken out), which just misses our bar of 5%. HSE06's gap of amorphous InGaZnO₄ is 21% under measured ones, and DD-PBE0's and HISS's are 8 to 9% over.", "cell": {"atoms": "In24 Zn48 O84", "side_Å": 12.46, "film's_density_g/cm³": 6.17}, "site": "cell 1, site 131, an O that was chosen at random, apart from its cell's others", "cell's_gap_eV": {"r²SCAN": 0.96, "HSE06": 2.05, "DD-PBE0": 2.73, "HISS": 2.94, "HSE06, relaxed": 2.13}, "calculated_static_permittivity_in_the_correction": 14.1, "charges": [{"charge": "+1", "starting_structures": "53, of which 8 went to another place or bonding", "hydrogen_is": "a hydroxyl", "hydrogen": [{"nearest_O_Å": 0.979, "next_O_Å": 1.86, "between_those_O_Å": 2.82, "nearest_O's_metals": "Zn at 2.04 Å (4 O), In at 2.17 Å (6 O), In at 2.24 Å (5 O)", "Bader_charge_e": 0.59}], "from_the_chosen_site_Å": 3.06, "film's_change": {"furthest_move": "In by 0.37 Å", "bonds_broken": "1 In–O"}, "atoms_within_3.5_Å_xyz": "H 0.00 0.00 0.00; O 0.21 -0.24 -0.93; O -0.21 0.05 1.85; Zn 0.62 1.54 -1.83; In -0.10 -2.09 1.41; O -1.97 -1.70 0.33; O 0.45 2.60 -0.15; In -1.47 -1.29 -1.81; In -0.68 2.12 1.55; In 2.29 -1.03 -1.17; O 1.33 -2.66 -0.06; O -2.63 0.56 -1.47; Zn -3.08 -0.07 0.51; O 2.54 1.11 -1.54; Zn 1.68 0.18 2.71; O -2.72 1.80 1.02", "H's_wavenumbers_cm⁻¹": [3413, 991, 911], "formation_energy_eV": {"r²SCAN": -0.9, "HSE06": -0.71, "DD-PBE0": -0.41, "HISS": -0.32, "HSE06, relaxed": -0.68}, "of_which_the_images'_correction_in_r²SCAN_eV": 0.11, "to_add_for_a_free_energy_eV": {"for its H, against 0.05 bar of H₂": {"100 °C": 0.45}}}, {"charge": "0", "searched_without": "any start from the hydroxyl beside trapped electrons, which with one electron may be a form too, and the lowest", "starting_structures": "2, of which 1 trapped their charge elsewhere in the film and 1 gave electrons to the conduction band", "no_form": "r²SCAN found none here, and the hybrids weren't tried."}, {"charge": "−1", "searched_as": "H⁻ on metal", "starting_structures": "45, of which 12 went to another place or bonding and 8 gave electrons to the conduction band", "hydrogen_is": "H on metal", "hydrogen": [{"nearest_O_Å": 2.353, "its_metals": "Zn at 1.55 Å (3 O), In at 2.20 Å (5 O)", "Bader_charge_e": -0.43}], "from_the_chosen_site_Å": 2.81, "film's_change": {"furthest_move": "O by 1.45 Å", "move_over_0.5_Å": "2 O and 3 Zn", "bonds_broken": "6 Zn–O", "bonds_made": "5 Zn–O"}, "atoms_within_3.5_Å_xyz": "H 0.00 0.00 0.00; Zn -0.48 -1.18 -0.87; In 1.85 1.20 0.15; O 0.10 2.33 -0.33; O 0.85 0.75 2.16; Zn 0.97 -1.23 1.99; In -0.86 1.80 1.71; O 2.45 -0.77 0.66; O -1.17 -1.35 2.02; O 0.09 -0.32 -2.79; Zn -0.17 1.74 -2.23; O -2.46 -1.38 -1.06; O 0.66 -2.76 -1.03; Zn -2.78 -0.80 0.96; O -2.69 1.15 0.98; Zn -2.95 1.39 -0.92", "H's_wavenumbers_cm⁻¹": [1906, 620, 557], "highest_filled_Kohn–Sham_level_with_over_8%_on_H,_where_near_or_over_the_valence_edge_eV": {"HSE06": -1.83, "DD-PBE0": -2.51, "HISS": -2.67, "HSE06, relaxed": -1.89}, "formation_energy_eV": {"r²SCAN": 1.56, "HSE06": 1.37, "DD-PBE0": 1.07, "HISS": 0.99, "HSE06, relaxed": 1.32}, "of_which_the_images'_correction_in_r²SCAN_eV": 0.09, "a_lower_form_one_hop_away": {"hop": "H moves among the metals", "barrier_in_r²SCAN_eV": 0.31, "formation_energy_eV": {"r²SCAN": 1.34, "HSE06": 1.26, "DD-PBE0": 0.95, "HISS": 0.91, "HSE06, relaxed": 1.23}}, "to_add_for_a_free_energy_eV": {"for its H, against 0.05 bar of H₂": {"100 °C": 0.3}}}, {"charge": "−1", "searched_as": "a hydroxyl beside two trapped electrons", "starting_structures": "97, of which 72 gave electrons to the conduction band, 8 went to another place or bonding and 1 trapped their charge elsewhere in the film. The structure given was relaxed from a minimum of another search in this cell", "hydrogen_is": "a hydroxyl", "hydrogen": [{"nearest_O_Å": 0.977, "next_O_Å": 2.0, "between_those_O_Å": 2.79, "nearest_O's_metals": "Zn at 2.18 Å (4 O), In at 2.27 Å (6 O), Zn at 2.30 Å (4 O), In at 2.41 Å (6 O)", "Bader_charge_e": 0.56}], "trapped_electrons": {"of_the_highest_filled_level": "Zn with 3 O has 19% (and gains 0.46 e), In with 4 O has 17% (and gains 0.61 e)", "closest_of_those_metals": "Zn–In at 2.56 Å, against 3.00 in the perfect film"}, "from_the_chosen_site_Å": 1.3, "film's_change": {"furthest_move": "O by 1.21 Å", "move_over_0.5_Å": "2 O", "bonds_broken": "2 In–O and 2 Zn–O", "bonds_made": "2 In–O and 1 Zn–O"}, "atoms_within_3.5_Å_xyz": "H 0.00 0.00 0.00; O -0.91 -0.09 -0.35; O 1.63 -1.14 0.13; Zn 1.99 0.61 -0.75; In 0.10 -2.23 -0.82; Zn -1.64 1.84 0.34; Zn -1.68 -0.92 1.64; O -1.30 0.95 2.09; O 1.80 1.78 0.87; O 1.05 0.82 -2.37; In -0.97 0.23 -2.60; O -0.53 -2.53 1.25; In 0.76 1.28 2.61; O 1.15 -0.74 3.04; O -0.13 -1.72 -2.88", "H's_wavenumbers_cm⁻¹": [3503, 916, 847], "trapped_electrons'_Kohn–Sham_level_eV": {"r²SCAN": -0.1, "HSE06": -0.66, "DD-PBE0": -1.3, "HISS": -1.15, "HSE06, relaxed": -0.79}, "formation_energy_eV": {"r²SCAN": 1.68, "HSE06": 1.45, "DD-PBE0": 1.15, "HISS": 1.12, "HSE06, relaxed": 1.41}, "of_which_the_images'_correction_in_r²SCAN_eV": 0.04, "to_add_for_a_free_energy_eV": {"for its H, against 0.05 bar of H₂": {"100 °C": 0.44}}, "relaxed_at_+1,_in_r²SCAN_at_the_lower_cutoff": {"over_the_form_given_at_+1_eV": 0.54, "film's_furthest_atom_from_its_first_place_Å": 0.32}}], "level_(+1/−1)_from_the_conduction_edge_eV": {"r²SCAN": 1.23, "HSE06": 1.04, "DD-PBE0": 0.74, "HISS": 0.65, "HSE06, relaxed": 1.0}, "that_level_with_each_form_at_−1_eV": {"searched as H⁻ on metal": {"r²SCAN": 1.23, "HSE06": 1.04, "DD-PBE0": 0.74, "HISS": 0.65, "HSE06, relaxed": 1.0}, "searched as a hydroxyl beside two trapped electrons": {"r²SCAN": 1.29, "HSE06": 1.08, "DD-PBE0": 0.78, "HISS": 0.72, "HSE06, relaxed": 1.04}}, "that_level_with_the_lower_forms_one_hop_away_eV": {"r²SCAN": 1.12, "HSE06": 0.98, "DD-PBE0": 0.68, "HISS": 0.61, "HSE06, relaxed": 0.95}, "stable_charge_at_the_conduction_edge,_before_any_hop": {"r²SCAN": "+1", "HSE06": "+1", "DD-PBE0": "+1", "HISS": "+1", "HSE06, relaxed": "+1"}, "those_methods_agree_on_it": true, "notes": ["In the first form at −1, the film doesn't go back once the defect is undone, but in r²SCAN stays 0.81 eV over where it began.", "In the second form at −1, in r²SCAN, the highest filled level lies over the conduction edge or within 0.3 eV of it, so in a larger cell the band may take its electrons.", "In the second form at −1, the search's lowest form didn't keep its electrons at the full cutoff, so this is the next that did, which lay 0.20 eV higher in the search."], "note_on_the_runs": "A run of rough relaxations has up to four, with the time of all and the steps of the longest.", "run_times": ["rough r²SCAN relaxations of a search, in our DFT code, 28 runs (156 to 157 atoms): 43 to 406 s each on 8 vCPUs (AMD EPYC).", "relaxations with a learned potential, and not DFT, 2 runs (157 atoms): 6 to 7 s each on one shared H100.", "rough r²SCAN relaxations of a search, in our DFT code, 31 runs (156 to 157 atoms): 87 to 1,691 s each on 4 vCPUs (AMD EPYC, Intel Xeon).", "r²SCAN relaxation and single point, in our DFT code, 5 runs (156 to 157 atoms): 184 to 468 s each on 8 vCPUs (AMD EPYC, Intel Xeon).", "single points in HSE06, DD-PBE0, HISS, with the search for lower states, in our DFT code, 2 runs (157 atoms): 671 to 1,528 s each on 16 vCPUs (AMD EPYC, Intel Xeon).", "HSE06 relaxation and single point, in our DFT code, 2 runs (157 atoms): 370 to 698 s each on 16 vCPUs (AMD EPYC, Intel Xeon).", "r²SCAN force constants by finite differences, in our DFT code, 3 runs (157 atoms): 190 to 345 s each on 8 vCPUs (AMD EPYC).", "the molecule H₂ in each method, in our DFT code (2 atoms): 80 s on one H200.", "single points in HSE06, DD-PBE0, HISS, with the search for lower states, in our DFT code (157 atoms): 44 s on one H100.", "HSE06 relaxation and single point, in our DFT code (157 atoms): 21 s on one H100.", "rough r²SCAN relaxations of a search, in our DFT code (156 atoms): 11 s on one H200.", "r²SCAN relaxation and single point, in our DFT code (156 atoms): 20 s on one H200.", "single points in HSE06, DD-PBE0, HISS, with the search for lower states, in our DFT code (156 atoms): 81 s on one H200.", "HSE06 relaxation and single point, in our DFT code (156 atoms): 23 s on one H200.", "single points in r²SCAN, HSE06, DD-PBE0, HISS, with the search for lower states, in our DFT code (156 atoms): 101 s on one H200.", "single points in HSE06, with the search for lower states, in our DFT code (156 atoms): 31 s on one H200."]}